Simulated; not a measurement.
{"formula": "SiC", "space_group": "P3m1", "property": "point defect", "of": {"defect": "Ti on Si's site", "site": ["Si", "1c", "2/3", "1/3", 0.9001]}, "method": {"name": "HSE06 supercell at one k-point, with the atoms held where r²SCAN left them after a search in PBEsol, and corrected for its size", "program": "VASP 6.6.1, with our DFT code for the band gap and the permittivities, and pydefect 0.10.1 for the correction", "known_error": "Twelve levels of V to Ni in five semiconductors, none an oxide or halide, lay 0.2 eV too near the valence band on average and up to 0.75."}, "notes": ["Where Ti has a partly filled d or f shell, its levels are less sure, since its structures and spins come from semilocal functionals, and a hybrid too can misplace such a shell.", "An electron that might trap itself beside it wasn't sought. Only the nearest neighbours are listed, so longer bonds may be left out.", "The remaining notes are on the crystal's structure and ground state.", "The gap in r²SCAN is typically 20 to 30% too narrow, by our tests."], "caution": "Some of these results are doubtful; see the notes after them.", "structure": {"cell": {"a": 3.078, "c": 25.182}, "sites": [["Si", "1a", 0, 0, 0], ["Si", "1a", 0, 0, 0.2001], ["Si", "1a", 0, 0, 0.4001], ["Si", "1a", 0, 0, 0.6002], ["Si", "1b", "1/3", "2/3", 0.1001], ["Si", "1b", "1/3", "2/3", 0.5002], ["Si", "1b", "1/3", "2/3", 0.8001], ["Si", "1c", "2/3", "1/3", 0.3001], ["Si", "1c", "2/3", "1/3", 0.7], ["Si", "1c", "2/3", "1/3", 0.9001], ["C", "1a", 0, 0, 0.075], ["C", "1a", 0, 0, 0.275], ["C", "1a", 0, 0, 0.4751], ["C", "1a", 0, 0, 0.6752], ["C", "1b", "1/3", "2/3", 0.1753], ["C", "1b", "1/3", "2/3", 0.5754], ["C", "1b", "1/3", "2/3", 0.8753], ["C", "1c", "2/3", "1/3", 0.3753], ["C", "1c", "2/3", "1/3", 0.775], ["C", "1c", "2/3", "1/3", 0.9751]], "relaxed_in": "r²SCAN", "starting_structure": "a measured one from the Crystallography Open Database"}, "values": {"host_band_gap_eV": 2.9, "stable_charges": [0], "transition_levels": []}, "ground_state": {"method": "r²SCAN", "program": "our DFT code", "energy_above_hull_meV_per_atom": 0, "magnetic_order": "none"}, "notes_on_the_results": {"notes": ["Charges from +2 to −2 were calculated, in a supercell of 180 atoms whose images lie 9.2 Å apart. There, at one mean-value k-point, away from Γ, VASP relaxed 17 defect structures with PBEsol, and then, with r²SCAN, the best at each charge that the defect held. A relaxation stops, often at its first step in the second functional, once it is predicted to gain under 4 meV more in the first or 8 meV in the second, and that gain is counted. One that runs out of steps may have up to 50 meV left. The size correction (after Kumagai and Oba) uses a static permittivity of 9.8 to 10.3 by axis. Of three sites it is on the one that is lowest at a charge of 0, by 0.07 and 0.08 eV in PBEsol. Its other charges were started only there, and on another site its levels may differ. Of the ten sites that Si has, only three were calculated.", "VASP then ran HSE06 on two of the defect's structures and on the perfect cell, with the atoms held. Those are the states that were stable in r²SCAN or might become so, with any other spin that lay lowest in PBEsol but that neither of the two could hold, and the hybrid hasn't tested any other charge. The valence-band top is the perfect cell's highest level, moved by r²SCAN's step from its k-point to the true top, and the gap of 2.9 eV is HSE06's by our DFT code.", "The defect is neutral at every Fermi level, with no level found in the gap. No positive state was found to be stable in the gap. No negative state was found to be stable in the gap (though the crossing (0/−1) lies only 0.26 eV inside the conduction band).", "Counting from the valence-band top, the study from r²SCAN's energies, in the same gap, has no level in the gap.", "At a charge of 0, it has 4 C at 1.98 to 2.02 Å, where Si had 4 C at 1.88 Å.", "HSE06 often makes so wide a gap too narrow, by a few tenths of an eV or, in the widest, by over 2 eV, so levels may lie further from one edge or both than is given, and one just inside the true gap may be missed.", "The remaining notes are on the crystal's structure and ground state.", "Another structure of this formula is level with the crystal within the error of its estimate. The estimate rests on a stored DFT result in VASP's r²SCAN, shifted by a fit to the scale of our DFT code's r²SCAN. Only the shift depends on a structure that a learned potential relaxed."]}, "run_times": {"this_property": ["Our DFT code, r²SCAN single point (20 atoms, 64 k-points): 9 s on 4 vCPUs (AMD EPYC 7R13).", "Our DFT code, HSE06 single point (20 atoms, 64 k-points): 28 s on 16 vCPUs (AMD EPYC).", "Our DFT code, r²SCAN single point with band energies (20 atoms, 144 k-points, bands at 4 k-points): 10 s on 4 vCPUs (Intel Xeon 6975P-C).", "Our DFT code, r²SCAN DFPT Γ-point phonons, permittivity and Born charges with their ground state (20 atoms, 64 k-points, further k-points of its own for the field's response): 5 s on one H100 GPU.", "pydefect, finite-size charge corrections, 18 runs: 3 to 14 s each on 4 vCPUs, summing to 80 s.", "Its runs, timed or not, include those on the perfect crystal, and the semilocal search for the defect's structures."]}}